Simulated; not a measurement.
{"reaction": "SiCl2(OH)2 → SiCl(OH)2 + Cl", "what": "Loss of Cl from dichlorodihydroxysilane as a radical, in the gas", "ligands": {"OH": "hydroxo"}, "about": "Each species is calculated as one uncharged molecule in vacuum, in its lowest form found, whatever its form in a real solid, liquid or vapour. Molecules are chosen to fill series, and some have never been made.", "series": ["Loss of Cl from MCl2(OH)2 as a radical, in the gas", "Loss of X from Si(OH)2X2 as a radical, in the gas", "Loss of Cl from SiCl2Z2 as a radical, in the gas", "Loss of Cl from SiClₙ(OH)₄₋ₙ as a radical, in the gas"], "method": {"program": "The DFT code, in Gaussian basis sets, with all electrons and scalar relativity (X2C).", "structures": "Shapes, conformers and spins were searched with the learned potential OrbMol-v2. The lowest few of each spin were then relaxed in PBE0-D3(BJ), which also gave the harmonic vibrations. That used x2c-TZVPPall on C and H, and the energies' basis on other atoms.", "energies": "Single points on those structures, each with a search for lower electronic states, in x2c-TZVPPall (quadruple zeta from K on) with added diffuse functions, and with no counterpoise correction. Open shells are unrestricted, and so is a singlet where that lowers it. Each species has the spin that is lowest in ωB97M-V, which is the main method. ωB97M(2) is a double hybrid.", "CCSD(T)": "On restricted Hartree–Fock orbitals, in x2c-TZVPPall, plus MP2's change on going to x2c-QZVPPall with added diffuse functions. Hf to Hg instead have cc-pwCVTZ-PP and cc-pwCVQZ-PP, with core potentials. The valence is correlated, with any shells just under it, and the rest is frozen. It isn't extrapolated to a complete basis.", "thermal_terms": "An ideal gas at 1 bar, of rigid rotors with PBE0-D3(BJ)'s unscaled harmonic vibrations. The entropy of modes under about 100 cm⁻¹ is damped by Grimme's formula. Only one conformer counts, so entropies and free energies of floppy molecules are rough. All the methods share these terms, and the spin–orbit shift.", "charges_and_bond_orders": "Intrinsic charges and spin populations come from the DFT code's own form of intrinsic atomic orbitals, and bond orders are Wiberg–Mayer indices in similar orbitals.", "spin_orbit_coupling": "Only degenerate radicals' first-order lowering is counted, from their PBE0 orbitals, or for a free atom from the DFT code's built-in PBE atom."}, "check_against_measurements": "On 36 measured main-group bond enthalpies (nearly all to H, halogens or alkyls, and none of them to Ga or In), ωB97M-V is off by a mean of 10 kJ/mol (3.1%), and passes the marks that were set beforehand. Its changes between like molecules are 18% off, and 40 of the 40 clear ones have the right sign. The other methods' mean errors are PBE0-D3(BJ) 4.7% on 39, r²SCAN-D4 5.4% on 39, ωB97M(2) 3.3%, CCSD(T) 3.3% on 38. Cases that the two ωB97M functionals were probably fitted to don't count for those.", "check_of_the_search": "Of 139 random reactions that were searched again, with 2.5 times the effort and other random starts, 0 of 263 species and 2 of 32 saddles came out over 4 kJ/mol lower. The largest fall in a barrier was 41 kJ/mol (13%). The reaction enthalpies moved by a mean of 0.1 kJ/mol (0.04%). That leaves out 1 whose repeat hadn't ended.", "products_less_reactants": {"enthalpy_at_298_K_kJ_per_mol": {"ωB97M-V": 487.4, "PBE0-D3(BJ)": 468.5, "r²SCAN-D4": 467.1, "ωB97M(2)": 481.4, "CCSD(T)": 476.8}, "agreement": "The 5 values agree on its sign. They span 20 kJ/mol, or 4% of ωB97M-V's.", "its_parts_kJ_per_mol": {"ωB97M-V electronic energy": 494.9, "spin–orbit shift": -3.7, "PBE0-D3(BJ) zero-point energy": -6.9, "heating to 298 K": 3.0}, "PBE0-D3(BJ)_entropy_at_298_K_J_per_mol_K": 146, "ωB97M-V_Gibbs_energy_at_1_bar_kJ_per_mol": {"298 K": 444, "500 K": 414, "700 K": 385}, "D3(BJ)_dispersion's_part_of_PBE0's_value_kJ_per_mol": 6.1}, "the_broken_bond_in_PBE0-D3(BJ)": {"ligand": "Cl", "distances_Å": {"Si–Cl": 2.042}, "bond_order": 0.87, "relaxed_force_constant_N_per_m": 284, "ligand's_intrinsic_charge_e": -0.33, "ligand's_Bader_charge_e": -0.77, "electronic_energy_to_part_the_unrelaxed_fragments_kJ_per_mol": 477, "their_relaxation_afterwards_kJ_per_mol": {"the rest": -3, "the ligand": 0}}, "ceilings_on_the_rate": {"method": "A rough ceiling, as no path was searched: the equilibrium constant, times the rate at which the two products would rejoin if every collision of hard spheres 5 Å across did so, and at most kT/h. A barrier to rejoining, a change of spin or the need to line up makes the real rate lower, perhaps by powers of ten. It's the forward rate alone, in the high-pressure limit, so a small molecule at a reactor's pressure can be far slower, and a surface far faster. The rates aren't checked against measurements, and an error of 10 kJ/mol changes one 8-fold at 300 °C. The methods share their entropies, whose error can be tenfold too, and isn't in the spread.", "200 °C": {"log10_of_the_rate_per_s": {"ωB97M-V": -36.3, "PBE0-D3(BJ)": -34.2, "r²SCAN-D4": -34.1, "ωB97M(2)": -35.7, "CCSD(T)": -35.1}, "spread_across_methods_in_powers_of_ten": 2.2, "in_ωB97M-V": {"set_by": "the products' parting", "ΔH_kJ_per_mol": 488, "log10_of_the_prefactor_of_exp(−ΔH/RT)_per_s": 17.5}}, "300 °C": {"log10_of_the_rate_per_s": {"ωB97M-V": -27.0, "PBE0-D3(BJ)": -25.2, "r²SCAN-D4": -25.1, "ωB97M(2)": -26.4, "CCSD(T)": -26.0}, "spread_across_methods_in_powers_of_ten": 1.8, "in_ωB97M-V": {"set_by": "the products' parting", "ΔH_kJ_per_mol": 488, "log10_of_the_prefactor_of_exp(−ΔH/RT)_per_s": 17.5}}, "400 °C": {"log10_of_the_rate_per_s": {"ωB97M-V": -20.4, "PBE0-D3(BJ)": -18.9, "r²SCAN-D4": -18.8, "ωB97M(2)": -19.9, "CCSD(T)": -19.6}, "spread_across_methods_in_powers_of_ten": 1.6, "in_ωB97M-V": {"set_by": "the products' parting", "ΔH_kJ_per_mol": 488, "log10_of_the_prefactor_of_exp(−ΔH/RT)_per_s": 17.4}}}, "species": [{"species": "SiCl2(OH)2", "name": "dichlorodihydroxysilane", "formula": "H2Cl2O2Si", "spin": "singlet", "starts_relaxed": {"by the learned potential": 32, "by DFT, until clearly higher": 5}, "in_PBE0-D3(BJ)": {"bonds_to_the_centre": [{"ligand": "Cl", "count": 2, "distances_Å": {"Si–Cl": 2.042}, "bond_order": 0.87, "relaxed_force_constant_N_per_m": 284, "ligand's_intrinsic_charge_e": -0.33}, {"ligand": "OH", "count": 2, "distances_Å": {"Si–O": 1.614}, "bond_order": 0.81, "relaxed_force_constant_N_per_m": 528, "ligand's_intrinsic_charge_e": -0.43}], "angles_degrees": {"Cl–Si–Cl": [107], "Cl–Si–O": [110, 112], "O–Si–O": [106]}, "centre's_charge_e": {"intrinsic": 1.52, "Bader": 3.14}, "dipole_moment_D": 0.43, "highest_filled_level_eV": -9.19, "orbital_gap_eV": 8.59, "zero_point_energy_kJ_per_mol": 85.0, "entropy_at_298_K_J_per_mol_K": 345, "strongest_harmonic_infrared_bands_[cm⁻¹,km/mol]": [[215, 164], [594, 266], [803, 212], [854, 242], [3947, 265]], "atoms_Å": "Si 0.000 0.000 0.000; Cl 1.982 -0.466 -0.150; Cl -0.225 1.870 -0.788; O -0.475 -0.071 1.541; H 0.125 0.246 2.215; O -0.934 -1.055 -0.789; H -1.020 -0.962 -1.737"}}, {"species": "SiCl(OH)2", "name": "chlorodihydroxosilicon", "formula": "H2ClO2Si", "spin": "doublet", "⟨S²⟩_in_ωB97M-V": 0.751, "starts_relaxed": {"by the learned potential": 32, "by DFT, until clearly higher": 4}, "in_PBE0-D3(BJ)": {"bonds_to_the_centre": [{"ligand": "Cl", "count": 1, "distances_Å": {"Si–Cl": 2.077}, "bond_order": 0.91, "relaxed_force_constant_N_per_m": 238, "ligand's_intrinsic_charge_e": -0.34}, {"ligand": "OH", "count": 2, "distances_Å": {"Si–O": 1.632}, "bond_order": 0.86, "relaxed_force_constant_N_per_m": 480, "ligand's_intrinsic_charge_e": -0.43}], "angles_degrees": {"Cl–Si–O": [111], "O–Si–O": [103]}, "centre's_charge_e": {"intrinsic": 1.2, "Bader": 2.37}, "centre's_intrinsic_spin_population": 0.73, "dipole_moment_D": 1.05, "highest_filled_level_eV": -6.38, "orbital_gap_eV": 3.82, "zero_point_energy_kJ_per_mol": 78.1, "entropy_at_298_K_J_per_mol_K": 326, "strongest_harmonic_infrared_bands_[cm⁻¹,km/mol]": [[294, 167], [510, 127], [777, 224], [871, 220], [3934, 263]], "atoms_Å": "Si 0.000 0.000 0.000; Cl 1.244 1.645 -0.245; O 0.106 -0.599 1.514; H -0.065 0.004 2.238; O 0.487 -1.247 -0.933; H 0.595 -1.079 -1.870"}}, {"species": "Cl", "name": "chlorine atom", "formula": "Cl", "smiles": "[Cl]", "spin": "doublet", "⟨S²⟩_in_ωB97M-V": 0.752}], "run_times": ["search over shapes, conformers and spins, with the learned potential OrbMol-v2, 2 runs (6 to 7 atoms): 28 to 54 s each on 4 vCPUs (AMD EPYC).", "PBE0-D3(BJ) relaxations and vibrations, in the DFT code, 3 runs (1 to 7 atoms): 5 to 206 s each on 4 vCPUs (AMD EPYC, Intel Xeon).", "single points in four functionals, with PBE0's charges and bond orders, in the DFT code, 3 runs (1 to 7 atoms): 7 to 61 s each on 4 vCPUs (AMD EPYC, Intel Xeon).", "CCSD(T) in a triple-zeta basis, and MP2 in a quadruple-zeta one, in the DFT code, 2 runs (6 to 7 atoms): 33 to 41 s each on 8 vCPUs (AMD EPYC).", "CCSD(T) in a triple-zeta basis, and MP2 in a quadruple-zeta one, in the DFT code (1 atoms): 4 s on 4 vCPUs (AMD EPYC).", "PBE0-D3(BJ) single points of the two unrelaxed fragments, in the DFT code (6 atoms): 6 s on 4 vCPUs (AMD EPYC)."]}